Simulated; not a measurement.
{"formula": "Ag3SeF", "space_group": "P2_1/c", "property": "spin–orbit splittings at the band edges", "method": {"name": "r²SCAN with spin–orbit coupling", "program": "dft", "known_error": "In our tests on 11 semiconductors with no atom heavier than tellurium, r²SCAN's split-off energies were typically 5% under the measured ones (in Carrier and Wei, arXiv:cond-mat/0403409), while its gaps are usually too narrow, and its spin splittings have had only one test against measurement (Sakano et al., arXiv:1205.3005)."}, "notes": ["The bands, and so the gap, were made self-consistent with spin–orbit coupling, with no atom moved.", "The crystal has an inversion, which with time reversal keeps every level twofold, so no band's spins are split.", "Coordinates of k are in the reciprocal axes of the conventional cell.", "The remaining notes are on the crystal's structure and ground state.", "r²SCAN puts Cu's and Ag's filled d levels too high, so such a compound's gap is typically 0.6 to 1.1 eV too narrow, and can close."], "values": {"r²SCAN_gap_without_the_coupling_eV": 0.23, "r²SCAN_gap_with_the_coupling_eV": 0.23, "valence_top_at": "near k = (0, 0.27, 0)", "conduction_bottom_at": "Γ", "valence_spin_splitting_meV": 0, "valence_spin_splitting_coefficient_α_eV_Å": 0, "conduction_spin_splitting_meV": 0, "conduction_spin_splitting_coefficient_α_eV_Å": 0}, "structure": {"cell": {"a": 7.549, "b": 5.416, "c": 9.714, "beta": 115.87}, "sites": [["Ag", "4e", 0.0139, 0.0583, 0.3115], ["Ag", "4e", 0.2042, 0.6303, 0.5174], ["Ag", "4e", 0.3802, 0.1856, 0.8539], ["Se", "4e", 0.3272, 0.6864, 0.82], ["F", "4e", 0.1498, 0.2183, 0.5672]], "relaxed_in": "r²SCAN", "starting_structure": "a calculated one from the Alexandria database"}, "ground_state": {"method": "r²SCAN", "program": "dft", "energy_above_hull_meV_per_atom": 0, "magnetic_order": "none"}, "notes_on_the_results": {"notes": ["Without the coupling, neither edge is a threefold level that lies clear of the other bands, so no split-off energy is given."]}, "run_times": {"this_property": ["r²SCAN+SOC single point with band energies (20 atoms, 50 k-points, with a search for the band edges over many further k-points): 46 s on 16 vCPUs (Intel Xeon)."]}}